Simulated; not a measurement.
{"subject": "A step of wet etching: the Si–Si bond of Si(OH)₂–Si on an edge of a ten-atom cage cut from silicon and capped with H, as on a (100) face, attacked in water by H₂O₂ with F⁻, as an oxidant, with 3 further water molecules", "context": "The cluster is a free molecule that stands for one site of silicon, with no lattice to hold it. The etchant is met in buffered HF with H₂O₂. Clusters and etchants are crossed systematically, so this needn't be a workable etch, and one step's rate isn't a film's etch rate.", "cluster_smiles": "O[Si:1]1(O)[SiH]2[SiH2][SiH]3[SiH2][SiH]([SiH2]2)[SiH2][SiH:2]1[SiH2]3", "etchant_smiles": "[OH:3][OH:4].[F-]", "numbered_atoms": "1 is the centre, 2 leaves it, and 3 or an atom like it attacks, and parts from 4. Protons on N, O, S and halogens are free to move, so the names are of the starting forms.", "total_charge": -1, "method": {"search": "A learned potential (OrbMol-v2), with a correction for the solvent that we fitted to DFT, searched at random for the complexes, intermediates and saddles, with protons passing directly or by way of the other molecules. It kept only paths on which the named etchant breaks the named bond, though a water may bind the centre too, and which leave the cluster's other bonds whole. So an attack by another of the molecules, on another bond or on a capping group may be faster. Most of that search ran on a quicker network that we taught to copy the potential, which then refined the lowest. All structures are closed shells, so no path by way of radicals, or of the solid's own electrons and holes, was searched.", "structures_and_vibrations": "B3LYP-D4 in PySCF, in a C-PCM continuum of water with SMD's radii (but at least 2 Å for metals), then converged the lowest candidates, followed each saddle downhill to both its ends by relaxations in short steps, and gave the vibrations, by differences of its forces. Its basis is def2-SVP on H to F, and def2-TZVP on heavier atoms without the main groups' f functions, with diffuse functions on N, chalcogens and halogens. Every structure, vibration and energy here is from DFT or beyond. ", "energies": "Final energies are single points by PySCF, in the def2-TZVPD basis with density fitting, in SMD's continuum of water at 25 °C, with SMD18's radii for Br and I and at least 2 Å for each metal. Elements past Kr have def2's scalar-relativistic core potentials, and there is no other relativity, no spin–orbit coupling and no counterpoise correction. The second continuum is C-PCM, with 1.2 times the van der Waals radii (1.32 Å for H, and at least 2.4 Å for metals) and no surface tensions. The values in a vacuum are on the same structures. There most ions with two or more negative charges don't bind their last electrons, which only the basis holds in. CCSD(T) is a composite estimate of its basis limit in a vacuum, with ωB97M-V's solvation energy added: Hartree–Fock in quadruple zeta, MP2's correlation extrapolated from triple and quadruple zeta (both by PySCF), and Psi4's DLPNO-CCSD(T) less its local MP2 in triple zeta, with its normal cut-offs, but for a tight one on pairs and looser ones on triples. The bases are jun-cc-pV(n+d)Z for H, B to F and Al to Cl, cc-pwCVnZ for the d block, and aug-cc-pwCVnZ less its highest diffuse shell for the heavier p block, with core potentials from Cu on. The d block's outer cores and the heavier p block's d shells are correlated, and other cores are frozen. On 14 small reactions of ours, the local approximation was 0.014 eV (0.6% of their mean size) from canonical CCSD(T) on average, and at most 0.04 eV (3%), and bound every complex a little too weakly.", "charges_and_bond_orders": "Charges, Wiberg's bond orders (both in intrinsic atomic orbitals) and frontier levels are ωB97M-V's in SMD. Atoms are numbered by their lines in that point's own structure, and angles are in degrees.", "free_energies": "A free energy adds to each method's energy the zero-point and thermal terms of a rigid rotor and harmonic oscillator, with Grimme's free-rotor entropy for soft modes, at 1 mol/L. Each state is the lowest arrangement that was found for it, with no symmetry number or entropy of conformers, so values are for one bond. Changes of conformer and of hydrogen bonds, the moves of protons away from an intermediate's centre or within the reactants' and products' complexes, and a metal's uptake of water are all taken to be fast.", "barriers_and_rates": "The barrier is the largest rise in free energy along the path, from the separate reactants, their complex, or any intermediate that is reached before that rise's top. B3LYP-D4, with estimated thermal terms, judges which minima off the path are so reached. But where such a minimum seemed deep enough to raise the barrier, and its way in lay within about 30 kJ/mol of that top, ωB97M-V at 25 °C settles it for all methods. Every method's barrier is along the path that is lowest by ωB97M-V, which needn't be its own lowest. Rates are Eyring's, with no tunnelling or recrossing. The continuum is that of pure water at 25 °C at every temperature, which is a rough stand-in for a hot or concentrated bath, and its own entropy is counted in the energy. Bringing molecules together costs a gas's entropy here, so a barrier from the separate reactants probably grows too fast with temperature, by roughly 15 kJ/mol in 100 K, and these rates give no reliable activation energy."}, "known_errors": "These calculations missed their check against measurements, in every method. On 31 measured rates of molecules in water, ωB97M-V's barriers are 13 kJ/mol (17%) off on average, which is over a hundredfold in rate. It orders 49 of 53 clearly different pairs of molecules' rates rightly, but its differences are about as far off as the measured ones are large. Against 19 etch rates of Si, Ge and their compounds, each taken as one site's barrier, it's 27 kJ/mol (30%) off, and orders only 16 of 21 clear pairs rightly, so it doesn't predict selectivities. Its 22 activation energies are 30 kJ/mol (51%) too low on average. No molecule tested an oxidation, fluoride's attack on Si, or any bond of Si or Ge but Si–O, and nothing tested HfO₂, ZrO₂, a low-k film or any III–V compound but AlN. For Si–Si and Si–H bonds, ωB97M-V's barriers are 4 kJ/mol (5%) off on average against five etch rates of silicon, in baths with no oxidant. In our oxidations by peroxides, ωB97M-V is on average 14 kJ/mol (about 12% of the barrier) above CCSD(T) at 100 highest saddles whose O–O is over 1.7 Å, by up to 49, but on average level with it at 292 shorter ones. So a barrier with a long O–O is probably too high, and its choice between two mechanisms with unlike O–O lengths is unreliable. The products' complex is the lowest oxidised form that was found, which may lie further steps beyond the last saddle. In our own tests, three new searches in place of the one, with an earlier and less thorough way of following them up, moved 102 barriers by 4 kJ/mol (6%) on average, 13 of them by over 10, and by at most 26. Converging and vibrating the structures again in a triple-zeta basis on every atom moved 21 smaller cases' barriers by 1.2 kJ/mol (1.4%) on average, and by at most 4. The forces leave out the grid's response. Adding it, on a finer grid, moved 34 structures' free energies by 0.3 kJ/mol on average (0.4% of a typical barrier), and by at most 3.", "separate_reactants": {"about": "The zero of every level is the cluster alone at 1 mol/L, and the etchant together with its waters at 1 mol/L, each in the continuum. That leaves out the coming together of F⁻ and H₂O₂ from a dilute bath, whose free energy is −6 kJ/mol by ωB97M-V at 1 mol/L, from three waters round each. The etchant's waters are arranged as in a further search, for forms with fewer hydrogen bonds, whose softer vibrations lower the free energy. ", "cluster": {"centre": "Si2", "centre's_charge": 1.12, "centre's_neighbours": [{"atoms": "Si2–Si11", "group": "SiH(Si)(Si), which leaves", "length_ang": 2.355, "bond_order": 0.9, "charge": -0.06}, {"atoms": "Si2–O1", "group": "OH", "length_ang": 1.664, "bond_order": 0.76, "charge": -0.9, "hydrogen_bonds_accepted": 0, "angle_from_the_leaving_atom": 111}, {"atoms": "Si2–O3", "group": "OH", "length_ang": 1.664, "bond_order": 0.76, "charge": -0.9, "hydrogen_bonds_accepted": 0, "angle_from_the_leaving_atom": 110}, {"atoms": "Si2–Si4", "group": "SiH(Si)(Si)", "length_ang": 2.343, "bond_order": 0.94, "charge": -0.01, "angle_from_the_leaving_atom": 112}], "highest_filled_eV": -8.979, "lowest_empty_eV": 0.361}, "etchant_with_its_waters": {"molecules": "H₂O₂ + F⁻ + 3 H₂O", "highest_filled_eV": -10.671, "imaginary_modes_counted_as_real_per_cm": ["10i"]}}, "mechanism": "oxidation in several steps", "lowest_path_found": [{"point": "the reactants' complex", "molecules": "Si₁₀H₁₆O₂ + H₂O₂ + F⁻ + 3 H₂O", "free_energy_at_25_C_kJ_per_mol": {"ωB97M-V": 14.3, "PBE0-D3(BJ)": 6.3, "r²SCAN-D4": 4.0, "LC-ωPBE-D3(BJ)": 16.3, "ωB97M-V in C-PCM": 11.2}, "energy_without_thermal_terms_by_ωB97M-V_kJ_per_mol": -71.0, "centre": "Si2", "centre's_charge": 1.13, "centre's_neighbours": [{"atoms": "Si2–Si11", "group": "SiH(Si)(Si), which leaves", "length_ang": 2.361, "bond_order": 0.89, "charge": -0.07}, {"atoms": "Si2–O1", "group": "OH", "length_ang": 1.655, "bond_order": 0.76, "charge": -0.91, "hydrogen_bonds_accepted": 1, "angle_from_the_leaving_atom": 110}, {"atoms": "Si2–O3", "group": "OH", "length_ang": 1.652, "bond_order": 0.79, "charge": -0.93, "hydrogen_bonds_accepted": 0, "angle_from_the_leaving_atom": 109}, {"atoms": "Si2–Si4", "group": "SiH(Si)(Si)", "length_ang": 2.35, "bond_order": 0.93, "charge": -0.02, "angle_from_the_leaving_atom": 111}]}, {"point": "saddle 1", "what": "Between the two ends of its descents, Si2–F15 forms.", "unstable_mode_per_cm": "153i", "that_mode_mostly_changes": ["Si2–F15"], "free_energy_at_25_C_kJ_per_mol": {"ωB97M-V": 50.0, "PBE0-D3(BJ)": 51.3, "r²SCAN-D4": 44.6, "LC-ωPBE-D3(BJ)": 60.2, "ωB97M-V in C-PCM": 44.8}, "energy_without_thermal_terms_by_ωB97M-V_kJ_per_mol": -41.6, "centre": "Si2", "centre's_charge": 1.19, "centre's_neighbours": [{"atoms": "Si2–Si11", "group": "SiH(Si)(Si), which leaves", "length_ang": 2.391, "bond_order": 0.85, "charge": -0.07}, {"atoms": "Si2–O1", "group": "OH", "length_ang": 1.666, "bond_order": 0.74, "charge": -0.87, "hydrogen_bonds_accepted": 1, "angle_from_the_leaving_atom": 99}, {"atoms": "Si2–O3", "group": "OH", "length_ang": 1.675, "bond_order": 0.73, "charge": -0.91, "hydrogen_bonds_accepted": 0, "angle_from_the_leaving_atom": 95}, {"atoms": "Si2–Si4", "group": "SiH(Si)(Si)", "length_ang": 2.354, "bond_order": 0.88, "charge": -0.03, "angle_from_the_leaving_atom": 105}, {"atoms": "Si2–F15", "group": "F", "length_ang": 2.253, "bond_order": 0.18, "charge": -0.7, "hydrogen_bonds_accepted": 1, "angle_from_the_leaving_atom": 172}]}, {"point": "intermediate 1", "what": "an adduct", "molecules": "Si₁₀H₁₆O₂F⁻ + H₂O₂ + 3 H₂O", "free_energy_at_25_C_kJ_per_mol": {"ωB97M-V": 28.6, "PBE0-D3(BJ)": 31.9, "r²SCAN-D4": 24.9, "LC-ωPBE-D3(BJ)": 44.6, "ωB97M-V in C-PCM": 23.0}, "energy_without_thermal_terms_by_ωB97M-V_kJ_per_mol": -62.8, "centre": "Si2", "centre's_charge": 1.29, "centre's_neighbours": [{"atoms": "Si2–Si11", "group": "SiH(Si)(Si), which leaves", "length_ang": 2.461, "bond_order": 0.74, "charge": -0.11}, {"atoms": "Si2–O1", "group": "OH", "length_ang": 1.688, "bond_order": 0.7, "charge": -0.88, "hydrogen_bonds_accepted": 1, "angle_from_the_leaving_atom": 91}, {"atoms": "Si2–O3", "group": "OH", "length_ang": 1.692, "bond_order": 0.7, "charge": -0.91, "hydrogen_bonds_accepted": 0, "angle_from_the_leaving_atom": 88}, {"atoms": "Si2–Si4", "group": "SiH(Si)(Si)", "length_ang": 2.375, "bond_order": 0.84, "charge": -0.07, "angle_from_the_leaving_atom": 99}, {"atoms": "Si2–F15", "group": "F", "length_ang": 1.836, "bond_order": 0.38, "charge": -0.63, "hydrogen_bonds_accepted": 1, "angle_from_the_leaving_atom": 174}]}, {"point": "saddle 2", "what": "Between the two ends of its descents, Si2–Si11 breaks.", "unstable_mode_per_cm": "43i", "that_mode_mostly_changes": ["Si2–Si11"], "free_energy_at_25_C_kJ_per_mol": {"ωB97M-V": 34.1, "PBE0-D3(BJ)": 41.0, "r²SCAN-D4": 35.0, "LC-ωPBE-D3(BJ)": 66.2, "ωB97M-V in C-PCM": 25.7}, "energy_without_thermal_terms_by_ωB97M-V_kJ_per_mol": -49.0, "centre": "Si2", "centre's_charge": 1.58, "centre's_neighbours": [{"atoms": "Si2–Si11", "group": "SiH(Si)(Si), which leaves", "length_ang": 3.547, "bond_order": 0.1, "charge": -0.42}, {"atoms": "Si2–O1", "group": "OH", "length_ang": 1.644, "bond_order": 0.75, "charge": -0.9, "hydrogen_bonds_accepted": 1, "angle_from_the_leaving_atom": 83}, {"atoms": "Si2–O3", "group": "OH", "length_ang": 1.645, "bond_order": 0.75, "charge": -0.9, "hydrogen_bonds_accepted": 0, "angle_from_the_leaving_atom": 71}, {"atoms": "Si2–Si4", "group": "SiH(Si)(Si)", "length_ang": 2.334, "bond_order": 0.9, "charge": -0.07, "angle_from_the_leaving_atom": 81}, {"atoms": "Si2–F15", "group": "F", "length_ang": 1.655, "bond_order": 0.57, "charge": -0.58, "hydrogen_bonds_accepted": 1, "angle_from_the_leaving_atom": 170}]}, {"point": "intermediate 2", "what": "an intermediate with the bond broken and a new group on the centre", "molecules": "Si₁₀H₁₆O₂F⁻ + H₂O₂ + 3 H₂O", "free_energy_at_25_C_kJ_per_mol": {"ωB97M-V": 20.5, "PBE0-D3(BJ)": 21.2, "r²SCAN-D4": 10.7, "LC-ωPBE-D3(BJ)": 50.8, "ωB97M-V in C-PCM": 9.3}, "energy_without_thermal_terms_by_ωB97M-V_kJ_per_mol": -65.6, "centre": "Si2", "centre's_charge": 1.6, "centre's_neighbours": [{"atoms": "Si2–Si11", "group": "SiH(Si)(Si), which leaves", "length_ang": 4.31, "bond_order": 0, "charge": -0.41}, {"atoms": "Si2–O1", "group": "OH", "length_ang": 1.636, "bond_order": 0.77, "charge": -0.9, "hydrogen_bonds_accepted": 1, "angle_from_the_leaving_atom": 115}, {"atoms": "Si2–O3", "group": "OH", "length_ang": 1.639, "bond_order": 0.76, "charge": -0.89, "hydrogen_bonds_accepted": 1, "angle_from_the_leaving_atom": 41}, {"atoms": "Si2–Si4", "group": "SiH(Si)(Si)", "length_ang": 2.336, "bond_order": 0.9, "charge": -0.08, "angle_from_the_leaving_atom": 79}, {"atoms": "Si2–F15", "group": "F", "length_ang": 1.626, "bond_order": 0.61, "charge": -0.59, "hydrogen_bonds_accepted": 0, "angle_from_the_leaving_atom": 136}]}, {"point": "saddle 3", "what": "Between the two ends of its descents, Si11–O14 forms, O13–O14 breaks, H19 moves from O1 to O16 and H38 moves from O16 to O13.", "unstable_mode_per_cm": "514i", "that_mode_mostly_changes": ["O13–O14", "Si11–O14"], "free_energy_at_25_C_kJ_per_mol": {"ωB97M-V": 75.3, "PBE0-D3(BJ)": 69.5, "r²SCAN-D4": 32.6, "LC-ωPBE-D3(BJ)": 124.7, "ωB97M-V in C-PCM": 67.5}, "energy_without_thermal_terms_by_ωB97M-V_kJ_per_mol": -6.4, "centre": "Si2", "centre's_charge": 1.6, "centre's_neighbours": [{"atoms": "Si2–Si11", "group": "SiH(Si)(Si), which leaves", "length_ang": 4.065, "bond_order": 0, "charge": -0.31}, {"atoms": "Si2–O1", "group": "OH", "length_ang": 1.633, "bond_order": 0.78, "charge": -0.89, "hydrogen_bonds_accepted": 2, "angle_from_the_leaving_atom": 82}, {"atoms": "Si2–O3", "group": "OH", "length_ang": 1.641, "bond_order": 0.76, "charge": -0.92, "hydrogen_bonds_accepted": 0, "angle_from_the_leaving_atom": 53}, {"atoms": "Si2–Si4", "group": "SiH(Si)(Si)", "length_ang": 2.337, "bond_order": 0.9, "charge": -0.07, "angle_from_the_leaving_atom": 89}, {"atoms": "Si2–F15", "group": "F", "length_ang": 1.628, "bond_order": 0.61, "charge": -0.59, "hydrogen_bonds_accepted": 0, "angle_from_the_leaving_atom": 154}], "other_changing_bonds": [{"atoms": "Si11–O14", "length_ang": 2.554, "bond_order": 0.18}, {"atoms": "O13–O14", "length_ang": 1.629, "bond_order": 0.84}], "other_imaginary_modes_counted_as_real_per_cm": ["14i"]}, {"point": "the products' complex", "molecules": "Si₁₀H₁₆O₃ + F⁻ + 4 H₂O", "free_energy_at_25_C_kJ_per_mol": {"ωB97M-V": -496.3, "PBE0-D3(BJ)": -476.3, "r²SCAN-D4": -494.8, "LC-ωPBE-D3(BJ)": -481.7, "ωB97M-V in C-PCM": -505.5}, "energy_without_thermal_terms_by_ωB97M-V_kJ_per_mol": -583.9, "centre": "Si2", "centre's_charge": 1.54, "centre's_neighbours": [{"atoms": "Si2–Si11", "group": "SiH(O)(Si)(Si), which leaves", "length_ang": 3.148, "bond_order": 0, "charge": 0.7}, {"atoms": "Si2–O1", "group": "OH", "length_ang": 1.643, "bond_order": 0.77, "charge": -0.94, "hydrogen_bonds_accepted": 0}, {"atoms": "Si2–O3", "group": "OH", "length_ang": 1.628, "bond_order": 0.81, "charge": -0.95, "hydrogen_bonds_accepted": 0}, {"atoms": "Si2–Si4", "group": "SiH(Si)(Si)", "length_ang": 2.336, "bond_order": 0.89, "charge": -0.05}, {"atoms": "Si2–O13", "group": "O(Si)", "length_ang": 1.65, "bond_order": 0.69, "charge": -1.01, "hydrogen_bonds_accepted": 0}]}], "barrier": {"at_25_C_kJ_per_mol": {"ωB97M-V": 75.3, "PBE0-D3(BJ)": 69.5, "r²SCAN-D4": 44.6, "LC-ωPBE-D3(BJ)": 124.7, "ωB97M-V in C-PCM": 67.5}, "range_over_the_methods_kJ_per_mol": 80.1, "that_range_as_percent_of_ωB97M-V's_barrier": 106, "by_ωB97M-V_it_runs": "from the separate reactants to saddle 3", "its_parts_by_ωB97M-V_kJ_per_mol": {"energy_in_a_vacuum": -113.8, "the_continuum": 107.4, "zero_point_energy": 10.4, "thermal_enthalpy": -7.2, "minus_T_times_entropy": 78.5}, "the_same_rise_by_the_structures'_B3LYP-D4_kJ_per_mol": 74.5}, "rates": [{"celsius": 25, "barrier_by_ωB97M-V_kJ_per_mol": 75.3, "log10_of_the_rate_per_second_with_1_mol_per_L_of_etchant_with_its_parts_together": {"ωB97M-V": -0.4, "PBE0-D3(BJ)": 0.6, "r²SCAN-D4": 5.0, "LC-ωPBE-D3(BJ)": -9.1, "ωB97M-V in C-PCM": 1.0}}, {"celsius": 80, "barrier_by_ωB97M-V_kJ_per_mol": 89.3, "log10_of_the_rate_per_second_with_1_mol_per_L_of_etchant_with_its_parts_together": {"ωB97M-V": -0.3, "PBE0-D3(BJ)": 0.5, "r²SCAN-D4": 4.1, "LC-ωPBE-D3(BJ)": -7.7, "ωB97M-V in C-PCM": 0.8}}], "another_path": {"mechanism": "oxidation in several steps", "points": ["the reactants' complex", {"point": "saddle 4", "what": "Between the two ends of its descents, Si2–O13 forms and H35 moves from O13 to F15.", "unstable_mode_per_cm": "108i", "that_mode_mostly_changes": ["Si2–O13", "F15–H35"], "free_energy_at_25_C_kJ_per_mol": {"ωB97M-V": 68.9, "PBE0-D3(BJ)": 69.5, "r²SCAN-D4": 56.4, "LC-ωPBE-D3(BJ)": 80.4, "ωB97M-V in C-PCM": 59.2}, "energy_without_thermal_terms_by_ωB97M-V_kJ_per_mol": -15.6, "centre": "Si2", "centre's_charge": 1.18, "centre's_neighbours": [{"atoms": "Si2–Si11", "group": "SiH(Si)(Si), which leaves", "length_ang": 2.424, "bond_order": 0.81, "charge": -0.1}, {"atoms": "Si2–O1", "group": "OH", "length_ang": 1.676, "bond_order": 0.74, "charge": -0.9, "hydrogen_bonds_accepted": 0, "angle_from_the_leaving_atom": 91}, {"atoms": "Si2–O3", "group": "OH", "length_ang": 1.69, "bond_order": 0.69, "charge": -0.86, "hydrogen_bonds_accepted": 1, "angle_from_the_leaving_atom": 99}, {"atoms": "Si2–Si4", "group": "SiH(Si)(Si)", "length_ang": 2.37, "bond_order": 0.87, "charge": -0.05, "angle_from_the_leaving_atom": 102}, {"atoms": "Si2–O13", "group": "OH(O)", "length_ang": 2.094, "bond_order": 0.28, "charge": -0.43, "hydrogen_bonds_accepted": 0, "angle_from_the_leaving_atom": 177}], "other_changing_bonds": [{"atoms": "O13–H35", "length_ang": 1.11, "bond_order": 0.53}, {"atoms": "F15–H35", "length_ang": 1.258, "bond_order": 0.31}]}, {"point": "intermediate 3", "what": "an adduct", "molecules": "Si₁₀H₁₇O₄⁻ + HF + 3 H₂O", "free_energy_at_25_C_kJ_per_mol": {"ωB97M-V": 60.3, "PBE0-D3(BJ)": 62.6, "r²SCAN-D4": 50.3, "LC-ωPBE-D3(BJ)": 72.0, "ωB97M-V in C-PCM": 49.9}, "energy_without_thermal_terms_by_ωB97M-V_kJ_per_mol": -30.1, "centre": "Si2", "centre's_charge": 1.15, "centre's_neighbours": [{"atoms": "Si2–Si11", "group": "SiH(Si)(Si), which leaves", "length_ang": 2.388, "bond_order": 0.84, "charge": -0.04}, {"atoms": "Si2–O1", "group": "OH", "length_ang": 1.716, "bond_order": 0.67, "charge": -0.86, "hydrogen_bonds_accepted": 1, "angle_from_the_leaving_atom": 132}, {"atoms": "Si2–O3", "group": "OH", "length_ang": 1.774, "bond_order": 0.55, "charge": -0.89, "hydrogen_bonds_accepted": 1, "angle_from_the_leaving_atom": 89}, {"atoms": "Si2–Si4", "group": "SiH(Si)(Si)", "length_ang": 2.364, "bond_order": 0.87, "charge": -0.04, "angle_from_the_leaving_atom": 111}, {"atoms": "Si2–O14", "group": "O(O)", "length_ang": 1.862, "bond_order": 0.48, "charge": -0.54, "hydrogen_bonds_accepted": 1, "angle_from_the_leaving_atom": 81}]}, {"point": "saddle 5", "what": "Between the two ends of its descents, Si11–O14 forms, Si2–Si11 breaks, O13–O14 breaks, H19 moves from O1 to O13 and H36 moves from O17 to O1.", "unstable_mode_per_cm": "405i", "that_mode_mostly_changes": ["O13–O14", "Si11–O14"], "free_energy_at_25_C_kJ_per_mol": {"ωB97M-V": 77.0, "PBE0-D3(BJ)": 66.1, "r²SCAN-D4": 26.8, "LC-ωPBE-D3(BJ)": 108.0, "ωB97M-V in C-PCM": 69.3}, "energy_without_thermal_terms_by_ωB97M-V_kJ_per_mol": -11.6, "centre": "Si2", "centre's_charge": 1.28, "centre's_neighbours": [{"atoms": "Si2–Si11", "group": "SiH(Si)(Si), which leaves", "length_ang": 2.532, "bond_order": 0.6, "charge": -0.05}, {"atoms": "Si2–O1", "group": "OH", "length_ang": 1.74, "bond_order": 0.59, "charge": -0.89, "hydrogen_bonds_accepted": 1, "angle_from_the_leaving_atom": 160}, {"atoms": "Si2–O3", "group": "OH", "length_ang": 1.704, "bond_order": 0.66, "charge": -0.89, "hydrogen_bonds_accepted": 1, "angle_from_the_leaving_atom": 87}, {"atoms": "Si2–Si4", "group": "SiH(Si)(Si)", "length_ang": 2.361, "bond_order": 0.86, "charge": -0.06, "angle_from_the_leaving_atom": 100}, {"atoms": "Si2–O14", "group": "O(O)", "length_ang": 1.721, "bond_order": 0.65, "charge": -0.56, "hydrogen_bonds_accepted": 1, "angle_from_the_leaving_atom": 70}], "other_changing_bonds": [{"atoms": "Si11–O14", "length_ang": 2.529, "bond_order": 0.14}, {"atoms": "O13–O14", "length_ang": 1.625, "bond_order": 0.81}]}, "the products' complex"], "barrier_at_25_C_kJ_per_mol": {"ωB97M-V": 77.0, "PBE0-D3(BJ)": 69.5, "r²SCAN-D4": 56.4, "LC-ωPBE-D3(BJ)": 108.0, "ωB97M-V in C-PCM": 69.3}}, "net_reaction": {"about": "That bond's reaction with the neutral reagent, between separate molecules in the continuum with no explicit water, each at 1 mol/L but for water, which is pure. The path's own products may differ from these, as by taking up water. Against eight measured equilibria, ωB97M-V's net reactions are 28 kJ/mol (109%) too favourable for the four in which HF replaces a borate's OH, and 6 (47%) off on average for the rest.", "smiles": "OO + O[Si]1(O)[SiH]2[SiH2][SiH]3[SiH2][SiH]([SiH2]2)[SiH2][SiH]1[SiH2]3 >> O + O[Si]1(O)O[SiH]2[SiH2][SiH]3[SiH2][SiH]([SiH2]2)[SiH2][SiH]1[SiH2]3", "free_energy_at_25_C_kJ_per_mol": {"ωB97M-V": -515.2, "PBE0-D3(BJ)": -491.2, "r²SCAN-D4": -507.7, "LC-ωPBE-D3(BJ)": -504.3, "CCSD(T)": -522.5, "ωB97M-V in C-PCM": -516.9}, "energy_without_thermal_terms_by_ωB97M-V_kJ_per_mol": -531.0}, "other_saddles_or_held_points": {"about": "These are the structures' own B3LYP-D4 energies, with no thermal terms, above the reactants' complex. None is on the paths above.", "list": [{"between": ["intermediate 3", "an adduct"], "is_a_saddle": true, "energy_kJ_per_mol": 68.4, "changing_bonds_ang": ["O–H 1.20", "O–H 1.23"]}, {"between": ["the products' complex", "an adduct"], "is_a_saddle": true, "energy_kJ_per_mol": 71.2, "changing_bonds_ang": ["Si–Si 2.49", "O–H 1.37", "Si–O 2.47", "O–O 1.63", "F–H 1.03"]}]}, "starts_in_the_search": 8319, "series": ["A bond on an edge of a ten-atom cage cut from silicon and capped with H, as on a (100) face, in which what changes is the centre's groups", "Si–Si bonds of a centre with OH in cages cut from silicon, in which what changes is the site", "M(OH)₂–M′ in a ten-atom cage, as on a (100) face, in which what changes is the elements", "Si(OH)₂–Si on an edge of a ten-atom cage cut from silicon and capped with H, as on a (100) face with each etchant"], "structures_ang": {"the separate cluster": ["O 3.555 0.359 -0.351", "Si 2.045 0.842 -0.855", "O 2.138 2.064 -1.981", "Si 0.986 1.760 1.022", "Si -1.147 2.486 0.368", "Si -2.376 0.683 -0.498", "Si -2.572 -0.973 1.155", "Si -0.442 -1.725 1.794", "Si 0.789 0.082 2.650", "Si 0.649 -2.627 -0.079", "Si 0.848 -0.983 -1.741", "Si -1.282 -0.225 -2.367", "H 4.084 -0.214 -0.927", "H 2.368 1.843 -2.897", "H 1.786 2.905 1.550", "H -1.023 3.558 -0.659", "H -1.868 3.056 1.539", "H -3.735 1.155 -0.897", "H -3.371 -2.116 0.630", "H -3.288 -0.421 2.339", "H -0.577 -2.775 2.846", "H 0.098 0.624 3.853", "H 2.142 -0.377 3.068", "H -0.129 -3.788 -0.594", "H 2.000 -3.118 0.308", "H 1.570 -1.532 -2.928", "H -2.090 -1.351 -2.914", "H -1.156 0.807 -3.433"], "the reactants' complex": ["O 1.083 -1.727 -1.447", "Si 1.262 -0.270 -0.682", "O 2.832 0.013 -0.254", "Si 0.700 1.448 -2.183", "Si -1.585 1.466 -2.712", "Si -2.853 1.638 -0.746", "Si -2.302 3.641 0.348", "Si -0.020 3.643 0.897", "Si 1.224 3.457 -1.087", "Si 0.392 1.837 2.341", "Si -0.101 -0.177 1.244", "Si -2.374 -0.179 0.660", "O -1.478 -4.733 -0.830", "O -1.074 -4.117 0.413", "F 1.423 -3.745 0.010", "O 2.573 -3.310 2.289", "O 3.622 -0.823 2.147", "O -1.278 -2.645 -2.527", "H 1.249 -2.555 -0.880", "H 3.145 -0.296 0.644", "H 1.512 1.332 -3.432", "H -1.959 0.223 -3.444", "H -1.882 2.622 -3.603", "H -4.306 1.638 -1.088", "H -3.121 3.782 1.585", "H -2.613 4.799 -0.537", "H 0.325 4.924 1.581", "H 0.907 4.624 -1.959", "H 2.681 3.506 -0.781", "H -0.442 2.003 3.564", "H 1.820 1.840 2.768", "H 0.177 -1.323 2.157", "H -3.213 -0.080 1.888", "H -2.735 -1.446 -0.032", "H -1.479 -3.964 -1.466", "H -0.082 -4.002 0.292", "H 1.870 -3.360 2.953", "H 2.117 -3.482 1.416", "H 3.220 -1.727 2.254", "H 3.201 -0.272 2.824", "H -0.460 -2.215 -2.180", "H -1.981 -1.989 -2.406"], "saddle 1": ["O 1.279 1.913 0.960", "Si -0.259 1.723 0.348", "O -1.119 3.110 -0.030", "Si -1.531 -0.111 1.094", "Si -0.565 -2.215 0.687", "Si -0.129 -2.570 -1.586", "Si -2.167 -2.468 -2.745", "Si -3.147 -0.360 -2.420", "Si -3.541 -0.062 -0.125", "Si -1.650 1.259 -3.224", "Si 0.302 1.221 -1.922", "Si 1.294 -0.865 -2.332", "O 1.767 1.792 3.671", "O 0.515 1.925 4.384", "F -0.878 2.471 2.381", "O 3.558 -1.297 1.297", "O 2.156 -0.835 3.589", "O 3.759 1.181 0.159", "H 1.384 1.971 1.941", "H -1.466 3.505 0.789", "H -1.878 -0.096 2.543", "H -1.505 -3.267 1.175", "H 0.696 -2.371 1.466", "H 0.500 -3.909 -1.784", "H -3.077 -3.542 -2.256", "H -1.941 -2.702 -4.200", "H -4.440 -0.296 -3.165", "H -4.462 -1.138 0.345", "H -4.241 1.237 0.094", "H -2.296 2.602 -3.172", "H -1.370 0.967 -4.660", "H 1.225 2.263 -2.477", "H 1.556 -1.039 -3.790", "H 2.606 -0.995 -1.637", "H 1.912 0.798 3.664", "H -0.119 2.140 3.619", "H 3.014 -1.833 0.699", "H 3.656 -0.426 0.835", "H 2.648 -1.026 2.747", "H 1.304 -1.285 3.484", "H 2.841 1.491 0.361", "H 3.806 1.137 -0.807"], "intermediate 1": ["O 1.299 1.856 0.968", "Si -0.335 1.795 0.548", "O -1.108 3.183 -0.036", "Si -1.636 -0.118 1.080", "Si -0.609 -2.197 0.706", "Si -0.126 -2.554 -1.557", "Si -2.144 -2.497 -2.754", "Si -3.152 -0.395 -2.483", "Si -3.607 -0.097 -0.202", "Si -1.647 1.256 -3.196", "Si 0.232 1.252 -1.785", "Si 1.252 -0.806 -2.284", "O 1.898 1.795 3.710", "O 0.651 1.943 4.423", "F -0.748 2.381 2.238", "O 3.560 -1.321 1.282", "O 2.193 -0.835 3.586", "O 3.761 1.155 0.136", "H 1.495 1.956 1.927", "H -1.501 3.726 0.665", "H -2.082 -0.152 2.509", "H -1.518 -3.277 1.192", "H 0.646 -2.309 1.504", "H 0.528 -3.885 -1.737", "H -3.056 -3.574 -2.272", "H -1.884 -2.755 -4.199", "H -4.424 -0.353 -3.265", "H -4.534 -1.174 0.254", "H -4.325 1.196 -0.004", "H -2.346 2.575 -3.168", "H -1.309 0.993 -4.628", "H 1.156 2.281 -2.376", "H 1.497 -0.966 -3.749", "H 2.580 -0.956 -1.622", "H 2.020 0.796 3.690", "H 0.018 2.101 3.677", "H 2.993 -1.844 0.694", "H 3.664 -0.450 0.820", "H 2.675 -1.032 2.740", "H 1.319 -1.239 3.470", "H 2.833 1.447 0.326", "H 3.819 1.098 -0.829"], "saddle 2": ["O 1.135 1.875 1.344", "Si -0.507 1.907 1.274", "O -1.105 3.207 0.462", "Si -1.597 -0.136 0.983", "Si -0.193 -1.929 0.406", "Si -0.014 -2.341 -1.893", "Si -2.189 -2.515 -2.755", "Si -3.218 -0.411 -2.633", "Si -3.513 0.103 -0.363", "Si -1.837 1.218 -3.606", "Si 0.038 1.458 -2.202", "Si 1.103 -0.528 -2.872", "O 2.103 1.806 3.878", "O 1.125 2.266 4.831", "F -0.907 2.349 2.818", "O 3.849 -1.328 2.050", "O 2.009 -0.815 3.971", "O 3.235 0.538 0.156", "H 1.536 1.915 2.254", "H -1.016 3.082 -0.504", "H -2.109 -0.466 2.353", "H -0.771 -3.131 1.078", "H 1.147 -1.705 1.011", "H 0.698 -3.644 -2.071", "H -2.973 -3.539 -2.004", "H -2.132 -2.968 -4.175", "H -4.577 -0.496 -3.252", "H -4.553 -0.799 0.215", "H -4.022 1.496 -0.207", "H -2.661 2.468 -3.656", "H -1.651 0.832 -5.045", "H 0.845 2.422 -3.061", "H 1.250 -0.812 -4.336", "H 2.510 -0.612 -2.350", "H 2.063 0.800 3.972", "H 0.316 2.356 4.286", "H 3.736 -2.206 1.655", "H 3.631 -0.690 1.322", "H 2.657 -1.065 3.260", "H 1.144 -1.098 3.635", "H 2.419 0.993 0.467", "H 2.997 0.143 -0.699"], "intermediate 2": ["O -1.046 -0.228 -3.004", "Si -1.333 -0.991 -1.585", "O -0.030 -1.825 -1.046", "Si -2.388 0.345 0.016", "Si -1.392 2.459 0.319", "Si -0.025 2.719 2.207", "Si -1.171 1.820 4.044", "Si -1.318 -0.501 3.751", "Si -2.790 -0.905 1.971", "Si 0.823 -1.391 3.373", "Si 1.779 -0.607 1.373", "Si 2.053 1.652 1.962", "O 2.188 -2.268 -3.489", "O 1.598 -3.287 -2.658", "F -2.377 -2.155 -2.029", "O 0.083 -1.739 -5.039", "O 0.812 1.612 -3.132", "O 2.666 0.020 -1.975", "H -0.406 -1.172 -4.398", "H 0.548 -1.415 -0.316", "H -3.721 0.611 -0.608", "H -0.650 2.826 -0.920", "H -2.528 3.420 0.432", "H 0.133 4.193 2.401", "H -2.526 2.429 4.176", "H -0.427 2.125 5.301", "H -1.947 -1.109 4.964", "H -4.175 -0.576 2.418", "H -2.788 -2.350 1.602", "H 1.588 -1.118 4.634", "H 0.649 -2.878 3.352", "H 3.202 -1.081 1.617", "H 2.783 2.416 0.901", "H 2.802 1.947 3.227", "H 2.519 -0.807 -2.494", "H 1.014 -2.766 -2.045", "H 0.256 -1.169 -5.804", "H 1.457 -2.065 -4.146", "H 0.618 2.360 -2.546", "H -0.376 0.526 -3.035", "H 2.300 -0.184 -1.090", "H 1.544 1.108 -2.683"], "saddle 3": ["O -0.667 -0.747 -2.382", "Si -1.705 -1.379 -1.291", "O -1.039 -2.628 -0.461", "Si -2.682 0.275 0.040", "Si -1.494 2.295 0.206", "Si 0.206 2.359 1.819", "Si -0.778 1.719 3.849", "Si -1.385 -0.539 3.678", "Si -3.153 -0.672 2.139", "Si 0.537 -1.791 3.161", "Si 1.582 -1.274 1.098", "Si 2.077 1.002 1.395", "O 2.800 -1.406 -2.879", "O 2.165 -1.478 -1.380", "F -2.902 -2.122 -2.106", "O 0.579 -2.095 -4.218", "O 0.347 1.615 -3.416", "O 3.004 1.320 -2.867", "H -0.281 -1.303 -3.136", "H -0.189 -2.383 -0.006", "H -3.980 0.591 -0.628", "H -0.989 2.692 -1.137", "H -2.511 3.316 0.596", "H 0.620 3.794 1.910", "H -1.960 2.576 4.157", "H 0.198 1.896 4.964", "H -1.950 -0.988 4.989", "H -4.316 0.063 2.715", "H -3.586 -2.084 1.938", "H 1.389 -1.645 4.389", "H 0.108 -3.226 3.182", "H 2.936 -1.875 1.399", "H 2.733 1.571 0.173", "H 3.023 1.334 2.510", "H 2.959 -0.426 -2.919", "H 1.264 -1.149 -1.577", "H 0.541 -1.677 -5.092", "H 1.470 -1.852 -3.842", "H -0.093 0.854 -2.974", "H -0.061 2.401 -3.022", "H 3.142 1.565 -1.938", "H 2.043 1.496 -3.033"], "the products' complex": ["O -0.798 -2.549 0.853", "Si 0.587 -1.685 0.668", "O 1.683 -1.935 1.845", "Si 1.503 -2.247 -1.406", "Si -0.254 -2.767 -2.865", "Si -1.592 -0.881 -3.265", "Si -0.238 0.691 -4.363", "Si 1.475 1.401 -2.923", "Si 2.762 -0.438 -2.220", "Si 0.469 2.558 -1.145", "Si -0.852 1.051 0.071", "Si -2.490 0.092 -1.324", "O 0.189 -0.083 0.678", "O -0.984 -0.077 4.302", "F 1.573 -0.547 3.917", "O 1.844 1.883 3.048", "O -0.658 2.687 3.812", "O -2.524 -1.490 2.604", "H -1.468 -2.194 1.505", "H 1.643 -1.378 2.699", "H 2.406 -3.429 -1.278", "H 0.279 -3.225 -4.180", "H -1.069 -3.876 -2.298", "H -2.719 -1.272 -4.162", "H 0.344 0.071 -5.587", "H -1.046 1.868 -4.790", "H 2.382 2.332 -3.660", "H 3.559 -0.894 -3.395", "H 3.729 0.004 -1.175", "H -0.372 3.657 -1.699", "H 1.505 3.164 -0.262", "H -1.538 1.720 1.208", "H -3.381 1.207 -1.758", "H -3.326 -0.892 -0.582", "H -1.008 0.893 4.145", "H -0.025 -0.309 4.176", "H 1.804 0.947 3.395", "H 2.559 2.311 3.541", "H 0.263 2.488 3.503", "H -1.139 2.934 3.008", "H -3.103 -0.866 2.141", "H -1.973 -0.929 3.219"], "saddle 4": ["O -2.188 -0.600 1.818", "Si -1.247 0.219 0.698", "O -1.651 1.817 0.326", "Si 1.014 -0.350 0.270", "Si 1.663 0.462 -1.837", "Si 0.504 -0.576 -3.588", "Si 0.883 -2.890 -3.475", "Si 0.139 -3.727 -1.411", "Si 1.338 -2.675 0.306", "Si -2.129 -3.210 -1.133", "Si -2.394 -0.880 -1.132", "Si -1.776 -0.146 -3.273", "O -0.353 1.151 2.346", "O -1.208 1.945 3.208", "F 1.066 0.123 3.934", "O 0.232 3.836 0.334", "O 2.500 2.332 4.036", "O 0.493 4.011 3.089", "H -2.001 -0.411 2.751", "H -2.262 1.941 -0.415", "H 1.990 0.234 1.234", "H 3.128 0.232 -1.999", "H 1.444 1.937 -1.891", "H 0.983 -0.052 -4.901", "H 2.336 -3.176 -3.644", "H 0.162 -3.573 -4.586", "H 0.364 -5.203 -1.362", "H 0.913 -3.226 1.625", "H 2.792 -2.968 0.154", "H -2.922 -3.851 -2.223", "H -2.604 -3.794 0.154", "H -3.867 -0.622 -1.015", "H -2.011 1.322 -3.412", "H -2.570 -0.817 -4.343", "H 0.301 0.617 3.067", "H -0.678 2.794 3.239", "H 0.983 3.508 -0.183", "H -0.427 3.103 0.311", "H 2.021 1.461 4.014", "H 3.243 2.225 3.423", "H 1.269 3.476 3.383", "H 0.525 4.000 2.103"], "intermediate 3": ["O -1.788 1.181 -2.019", "Si -0.572 0.632 -0.941", "O 0.102 -0.394 -2.222", "Si 1.301 2.048 -0.670", "Si 3.230 0.811 -1.167", "Si 3.356 -1.081 0.218", "Si 3.522 -0.321 2.433", "Si 1.584 0.879 2.999", "Si 1.431 2.734 1.569", "Si -0.255 -0.568 2.789", "Si -0.474 -1.230 0.551", "Si 1.463 -2.465 0.070", "O -2.020 2.719 0.243", "O -1.509 1.363 0.492", "F -4.769 -1.360 -0.926", "O -1.291 -2.542 -3.051", "O -3.386 -0.854 -2.800", "O -3.943 0.240 1.205", "H -2.317 1.903 -1.641", "H 0.231 0.067 -3.066", "H 1.287 3.263 -1.544", "H 3.234 0.396 -2.599", "H 4.471 1.612 -0.949", "H 4.583 -1.866 -0.115", "H 3.690 -1.476 3.361", "H 4.724 0.548 2.585", "H 1.701 1.351 4.412", "H 0.221 3.536 1.929", "H 2.605 3.621 1.817", "H 0.014 -1.744 3.670", "H -1.481 0.090 3.319", "H -1.654 -2.138 0.421", "H 1.401 -3.101 -1.275", "H 1.651 -3.571 1.056", "H -1.419 3.268 0.779", "H -2.843 -0.055 -2.558", "H -1.232 -3.247 -2.389", "H -0.702 -1.812 -2.712", "H -4.154 -1.148 -1.753", "H -2.709 -1.574 -2.917", "H -3.068 0.605 0.941", "H -4.218 -0.323 0.456"], "saddle 5": ["O -1.285 1.460 -2.139", "Si -0.443 0.454 -0.996", "O -0.184 -0.758 -2.167", "Si 1.411 1.858 -0.591", "Si 3.461 0.798 -1.011", "Si 3.804 -0.964 0.494", "Si 3.861 -0.070 2.663", "Si 1.807 0.950 3.165", "Si 1.414 2.663 1.614", "Si 0.119 -0.665 2.974", "Si -0.021 -1.343 0.737", "Si 2.007 -2.457 0.303", "O -2.682 1.776 0.162", "O -1.653 0.520 0.225", "F -4.862 0.692 -1.325", "O -2.620 -2.259 -2.376", "O -3.425 0.204 -3.123", "O -3.752 -1.442 0.063", "H -1.764 2.169 -1.674", "H -0.248 -0.442 -3.084", "H 1.367 3.061 -1.481", "H 3.482 0.277 -2.409", "H 4.578 1.780 -0.896", "H 5.103 -1.642 0.202", "H 4.138 -1.152 3.652", "H 4.970 0.921 2.772", "H 1.862 1.520 4.544", "H 0.107 3.317 1.913", "H 2.466 3.710 1.766", "H 0.446 -1.795 3.895", "H -1.171 -0.086 3.446", "H -1.056 -2.425 0.686", "H 2.020 -3.044 -1.069", "H 2.227 -3.590 1.252", "H -3.447 1.359 -0.290", "H -2.590 0.696 -2.861", "H -1.698 -1.943 -2.271", "H -3.021 -2.129 -1.485", "H -4.205 0.466 -2.215", "H -3.190 -0.758 -2.987", "H -2.974 -0.889 0.278", "H -4.359 -0.799 -0.355"]}, "run_times": ["search by a learned potential (OrbMol-v2) plus a model of solvation (42 atoms): 1,016 s on 32 vCPUs (AMD EPYC).", "convergence of saddles, with the descents to their ends, by B3LYP-D4 in C-PCM water, in PySCF, 7 runs (42 atoms): 1,868 to 3,785 s each on 32 vCPUs (AMD EPYC, Intel Xeon).", "relaxation of the lowest candidates by B3LYP-D4 in C-PCM water, in PySCF, 5 runs (42 atoms): 1,444 to 1,860 s each on 32 vCPUs (AMD EPYC, Intel Xeon).", "vibrations by B3LYP-D4 in C-PCM water, in PySCF, 32 runs (28 to 42 atoms): 949 to 3,017 s each on 32 vCPUs (AMD EPYC, Intel Xeon).", "def2-TZVPD single points in PySCF, in four functionals in SMD water, and in ωB97M-V also in C-PCM and a vacuum, 12 runs (42 atoms): 1,127 to 1,920 s each on 16 vCPUs (AMD EPYC, Intel Xeon).", "search by a learned potential (OrbMol-v2) plus a model of solvation, 3 runs (14 to 29 atoms): 92 to 355 s each on 16 vCPUs (AMD EPYC).", "relaxation of the lowest candidates by B3LYP-D4 in C-PCM water, in PySCF, 2 runs (28 to 29 atoms): 405 to 953 s each on 16 vCPUs (AMD EPYC).", "relaxation of the lowest candidates by B3LYP-D4 in C-PCM water, in PySCF, 3 runs (3 to 14 atoms): 17 to 152 s each on 4 vCPUs (AMD EPYC).", "vibrations by B3LYP-D4 in C-PCM water, in PySCF, 3 runs (3 to 14 atoms): 7 to 247 s each on 4 vCPUs (AMD EPYC).", "search by a learned potential (OrbMol-v2) plus a model of solvation, 2 runs (3 to 4 atoms): 10 to 60 s each on 4 vCPUs (AMD EPYC).", "def2-TZVPD single points in PySCF, in four functionals in SMD water, and in ωB97M-V also in C-PCM and a vacuum, 2 runs (28 to 29 atoms): 810 to 831 s each on 8 vCPUs (Intel Xeon).", "def2-TZVPD single points in PySCF, in four functionals in SMD water, and in ωB97M-V also in C-PCM and a vacuum, 3 runs (3 to 14 atoms): 18 to 172 s each on 4 vCPUs (AMD EPYC)."]}